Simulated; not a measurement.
{"formula": "La8Pt5Au", "space_group": "I-4", "property": "relaxed structure and formation energy", "method": {"name": "r²SCAN", "program": "our DFT code", "known_error": "On alloys and other crystals with few anions or none in our tests, it missed measured formation enthalpies by 0.05 eV per atom and volumes by 1.5% on average. Its competing phases and elements may have used any of our builds. Put on one zero, their energies agreed within 0.13 meV per atom in nine of ten, but about one magnetic run in fifty ended in another state."}, "notes": ["A learned potential took the relaxation's first steps, and DFT finished it. No distortion of lower symmetry was looked for, except any that an order of spins or orbitals brings, so the crystal may be unstable against one.", "The values with spin–orbit coupling rest on a further run, with no atom moved. All the others leave it out. In our tests on six compounds, our DFT code and VASP differed by 0.01 eV per atom on average in the coupling's effect on the formation energy.", "The hull is built from a list of measured and predicted phases of these elements, in the same method. Most of those were relaxed by a learned potential and then loosely by DFT, which in a few left the potential's cell as it was.", "In our tests the cohesive energies of 22 transition metals missed by 0.4 eV per atom on average, and a compound carries its elements' errors in proportion.", "The states at the Fermi level are averaged over about 0.1 eV.", "A label such as La1 counts that element's sites, in the structure's order.", "The formation energy is relative to double hcp La, fcc Pt and fcc Au.", "Our list of phases has no other structure of this formula, so none was compared."], "values": {"formation_energy_eV_per_atom": -1.051, "energy_above_hull_meV_per_atom": 20, "cohesive_energy_eV_per_atom": 5.57, "band_gap_eV": 0.0, "states_at_fermi_level_per_eV_per_atom": 1.0, "unenhanced_sommerfeld_coefficient_mJ_per_K2_per_mol_of_atoms": 2.35, "density_g_per_cm3": 9.77, "volume_Å3_per_atom": 27.73, "magnetic_order": "none", "formation_energy_with_spin_orbit_eV_per_atom": -1.034, "band_gap_with_spin_orbit_eV": 0.0, "states_at_fermi_level_with_spin_orbit_per_eV_per_atom": 0.98, "dimensions_of_bonding": 3, "is_polar": false, "nearest_neighbours_Å": {"La–Pt": 2.9, "La–Au": 3.05}, "neighbours": {"La1": "5 Pt (2 at 2.90 to 2.95 and 3 at 3.41 to 3.45 Å), 1 Au at 3.05 Å and 4 La at 3.54 to 3.91 Å", "La2": "5 Pt (3 at 2.91 to 2.95 and 2 at 3.40 to 3.53 Å), 1 Au at 3.48 Å and 4 La at 3.67 to 3.91 Å", "Pt1": "8 La (4 at 2.92 and 4 at 3.41 Å)", "Pt2": "8 La (4 at 2.90 to 2.95 and 4 at 3.40 to 3.53 Å)", "Au": "8 La (4 at 3.05 and 4 at 3.48 Å)"}, "lowest_mixture_of_other_formulas": [{"formula": "La4Pt3", "space_group": "R-3c", "share_of_atoms": 0.778, "formation_energy_eV_per_atom": -1.126, "structure_is_from": "Alexandria"}, {"formula": "LaAu", "space_group": "Cmcm", "share_of_atoms": 0.143, "formation_energy_eV_per_atom": -0.9, "structure_is_from": "the Materials Project"}, {"formula": "La7Pt3", "space_group": "P6_3mc", "share_of_atoms": 0.079, "formation_energy_eV_per_atom": -0.844, "structure_is_from": "the Materials Project"}], "energy_above_that_mixture_meV_per_atom": 20}, "structure": {"cell": {"a": 9.242, "c": 9.091}, "sites": [["La", "8g", 0.0586, 0.1825, 0.3204], ["La", "8g", 0.0592, 0.3025, 0.9302], ["Pt", "2a", 0, 0, 0], ["Pt", "8g", 0.13, 0.2517, 0.623], ["Au", "2c", 0, 0.5, 0.25]], "relaxed_in": "r²SCAN", "before_relaxation": {"source": "a calculated one from the Alexandria database", "space_group": "I-4", "cell": {"a": 9.249, "c": 9.106}, "sites": [["La", "8g", 0.0601, 0.1817, 0.3194], ["La", "8g", 0.0597, 0.3038, 0.9309], ["Pt", "2a", 0, 0, 0], ["Pt", "8g", 0.1309, 0.2509, 0.6235], ["Au", "2c", 0, 0.5, 0.25]]}}, "notes_on_the_results": {"notes": ["The relaxed crystal is itself among the listed phases, one from Alexandria.", "No lower state came from starting with parallel or opposed spins."]}, "run_times": {"relaxation_and_ground_state": ["The learned potential PET-MAD, first guess at the structure, which DFT may not use (14 atoms): 15 s on 4 vCPUs (Intel Xeon).", "Our DFT code, r²SCAN single point, 2 runs (14 atoms): 14 s (96 k-points, light settings) and 47 s (3×3×3 k-mesh, spin-polarised) on 4 vCPUs.", "Our DFT code, r²SCAN single point, 19 runs: from 13 s (14 atoms, 96 k-points, spin-polarised, light settings) to 46 s (28 atoms, 48 k-points, spin-polarised, light settings) on 16 vCPUs, summing to 7.5 min.", "Our DFT code, r²SCAN relaxation (14 atoms, 96 k-points, 6 steps): 25 s on 16 vCPUs (AMD EPYC).", "Our DFT code, r²SCAN single point with band energies (14 atoms, 108 k-points, bands at 89 k-points): 42 s on 16 vCPUs (AMD EPYC).", "Our DFT code, r²SCAN single point with density of states (14 atoms, 4×4×4 k-mesh, 8×8×8 k-mesh for the density of states): 22 s on 16 vCPUs (AMD EPYC).", "Our DFT code, r²SCAN+SOC single point with density of states (14 atoms, 4×4×4 k-mesh, 8×8×8 k-mesh for the density of states): 88 s on 16 vCPUs (AMD EPYC).", "Together these used 2.9 vCPU-hours."]}}